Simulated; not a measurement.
{"material": "amorphous Ga₀.₉Zr₀.₁O₁.₅₅ on monolayer WS₂", "family": "amorphous insulators on monolayer channels", "design": {"channel": "WS2", "host": "Ga", "guest": "Zr", "share": 0.1, "nitrogen": 0}, "what": "band alignment of amorphous Ga₀.₉Zr₀.₁O₁.₅₅ and monolayer WS₂, as the mean of 16 stacks", "method": "A stack is periodic, with one perfect trigonal prismatic sheet of 12 formula units between the two faces of a film of the insulator. The film was melted and quenched alone by the learned potential PET-MAD, with every mass set to 25 u, and four hydrogens on each face, which extra anions balance (two H₂O in an oxide). Restraints kept it within 21 Å, the anions apart, and each hydrogen on an anion near its face. That potential, with D3's dispersion, laid the sheet on the film and set the stack's height. Then r²SCAN+rVV10 relaxed its atoms for up to about eight steps at Γ, and r²SCAN at one other k-point lined up the sheet and the film's middle by the potentials at their atoms. The insulator's edges are medians over 6 cells of the glass alone, which PET-MAD quenched and r²SCAN relaxed. They are from PBE0 with 1/ε∞ of exact exchange, in one snapshot of PET-MAD's zero-point and 300 K vibrations. The sheet is cut from the 2H crystal, as r²SCAN+rVV10 relaxes that. Its edges are the free sheet's in HSE06, each moved as spin–orbit coupling moves r²SCAN's. The code is our DFT code, but for the crystal, the spin–orbit shifts and the glass's ε∞, which are VASP's. The optical permittivity is from r²SCAN in VASP.", "check_against_measurements": {"summary": "This method failed its check, against 20 barriers for holes by photoemission on MoS₂ and WS₂ of one or more layers. A change of insulator was 1.31 eV off (root mean square), where 0.5 was allowed and predicting no change gives 1.28. The values were 1.0 eV off, and the worst, one each of TiO₂ and ZnO, 2.5 eV. Three changes of channel on silica were 0.95 eV off, against 0.57. Six conduction edges by internal photoemission were from 0.4 eV too low to 1.4 eV too high. These figures are from before hydrogen was tethered to the anions in the melt. The channel's gap, which the barrier for electrons subtracts, is unchecked, as are the density, the permittivity and the bonds.", "properties": {}}, "caveats": ["The barriers rest on the dipoles of the film's faces, which the potential and the assumed amount of hydrogen set, and the standard errors leave that out. The potential feels no long-range field, and nothing keeps a film unpolarised. So a stack's barriers are for the film's middle, between faces whose own can differ by 2 eV. An insulator that is grown on a sheet may meet it quite differently, and its screening of the sheet's gap isn't included.", "A stack has a gap if r²SCAN gives it over 0.3 eV at its one k-point. The others are averaged in, and the mean is unsound if they are the majority.", "By our own rule, a cell is partly crystallised if its cations' strongest Bragg peak is over half a perfect crystal's. Glassy ones have 0.15 to 0.4 of it, and some lie between.", "The hybrid's gaps of these glasses can miss those of real films by about 2 eV either way. Silica's is 9.9 eV against a measured 8.9 (Afanas'ev and Stesmans, 2000).", "The quick quench leaves defects in some films, such as molecules of water, or silicon with under four anions."], "percent_of_stacks_with_a_gap": 100.0, "channel_gap_ev": 2.09, "values": {"electron_barrier_ev": -0.029, "hole_barrier_ev": 2.863, "insulator_gap_ev": 4.924, "density_g_cm3": 5.057, "optical_permittivity": 3.526}, "standard_errors_of_sampling": {"electron_barrier_ev": 0.082, "hole_barrier_ev": 0.104, "insulator_gap_ev": 0.096, "density_g_cm3": 0.069, "optical_permittivity": 0.045}, "standard_deviation_between_stacks_ev": 0.287, "with_the_glass_edges_from": {"r2scan": {"electron_barrier_ev": -0.718, "hole_barrier_ev": 1.55}, "hse06": {"electron_barrier_ev": -0.367, "hole_barrier_ev": 2.339}, "dielectric_dependent_pbe0_at_rest": {"electron_barrier_ev": 0.102, "hole_barrier_ev": 2.931}}, "partly_crystallised_but_counted_with_the_rest": {"stacks": "0 of 16", "cells_of_the_glass": "0 of 6"}, "estimate_for_four_sheets": {"how": "No such stack was calculated. Four free sheets' edges are placed by the potentials at their outermost sheet's atoms, in the monolayer's line-up. They are from a 6×6 k-mesh, which can widen the gap by about 0.1 eV.", "electron_barrier_ev": 0.006, "hole_barrier_ev": 3.244, "channel_gap_ev": 1.674}, "definitions": "The barrier for holes is the channel's valence edge less the insulator's, and that for electrons is the insulator's conduction edge less the channel's. By our own rule, the glass's valence edge passes over one filled level for every 20 anions, which in oxides usually puts it 0.2 to 0.7 eV under the highest, and with nitrogen can put it further. Its conduction edge passes over up to as many empty levels that are spread over fewer than ten atoms.", "run_times": ["r²SCAN and HSE06 on the channel in our DFT code, 2 runs (3 to 12 atoms): 22 to 28 s each on 16 vCPUs (AMD EPYC, Intel Xeon).", "melt, quench and vibrations of the glass with PET-MAD, 6 runs (120 atoms): 2,066 to 2,532 s each on 4 vCPUs (AMD EPYC).", "r²SCAN relaxation of the glass in our DFT code, 6 runs (120 atoms): 149 to 357 s each on 16 vCPUs (AMD EPYC, Intel Xeon).", "levels of the glass in our DFT code, once with HSE06 and twice with dielectric-dependent PBE0, 6 runs (120 atoms): 392 to 522 s each on 16 vCPUs (AMD EPYC).", "melt and quench of the film with PET-MAD, 16 runs (142 atoms): 2,165 to 2,818 s each on 4 vCPUs (AMD EPYC).", "relaxation of the sheet on the film with PET-MAD and D3, 16 runs (178 atoms): 409 to 990 s each on 4 vCPUs (AMD EPYC).", "r²SCAN+rVV10 relaxation of the stack in our DFT code, 16 runs (178 atoms): 64 to 151 s each on 16 vCPUs (AMD EPYC, Intel Xeon)."]}